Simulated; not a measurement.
{"material": "amorphous SiO₂/largely crystalline HfO₂ with an oxide layer of 50% Be and 50% P", "family": "dipole layers between amorphous silica and largely crystalline hafnia", "design": {"dopant": "Be", "codopant": "P", "share": 50}, "added_cations_1e14_per_cm2": {"Be": 3.63, "P": 3.63}, "method": "Learned potentials made this structure. NEP89 quenched the two films, and PET-MAD relaxed them, and then, with every mass set to 25 u, melted the middle of the stack at 5000 K, held it at 3200 K for 4.5 ps, cooled it to 1400 K in 9 ps and then to 100 K, and relaxed it. r²SCAN at 500 eV (PAW, Γ point, dipole correction) then relaxed it for up to 12 steps, towards 0.12 eV/Å. Atoms tagged 0 stayed where the potentials put them, and those tagged 2 moved as one body. The undoped stacks' and crystalline oxides' values were calculated beforehand in the DFT code, with the same PAW files. A threshold shift is the vacuum step of a blank, which is the same stack with a layer of HfO₂, less this stack's. In trials with P alone, no chain of bonds joined the silica to the hafnia in 3 of 16 cells. The shift of such a cell is that of two separate faces with the oxide between them, and not of a bonded gate stack.", "check_against_measurements": "This method missed its check: for six elements, differences between mean shifts were 0.32 V off, where 0.25 was allowed and predicting no change gives 0.44. That supports a large change's direction, and not its size. The other quantities are unchecked. No measured shift was compared for Be. No measured shift was compared for P.", "limits": "There is no silicon channel, gate metal or fixed charge, and the layer was put at the interface by hand. The potentials have no explicit long-range electrostatics. PET-MAD's energies favour large dipoles more than r²SCAN's do, so it probably exaggerates differences between layers. The slab's free faces can set its gap. The melt's height is fixed by an assumed volume for each oxide, which the added thickness mostly repeats.", "note": "This is one small glass. Its step scatters from glass to glass by 0.6 to 1.2 V, depending on the layer, so only the mean of many is a prediction. A state's shares are as the DFT code divides it among the atoms, and another division would give other shares.", "zero_of_the_shifts": "The blank only adds HfO₂ to HfO₂, which should shift nothing, yet its vacuum step lies 0.26 ± 0.05 V from that of the stack with no layer, for an unknown cause. So the zero of these shifts is unsure by about that much, and those from the blank were mostly more negative than the measured ones. This layer's mean shift is negative from the blank and positive from the stack with no layer, so the calculation doesn't show which way it moves a threshold.", "threshold_shift_of_all_cells_V": {"mean": -0.254, "standard_error": 0.106, "cells": 126, "mean_from_the_stack_with_no_layer": 0.026}, "r2SCAN": {"vacuum_step_hafnia_less_silica_eV": -1.295, "slab_gap_eV": 3.962, "highest_filled_state_shares": {"O": 0.95, "Si": 0.0, "Hf": 0.03, "Be": 0.02, "P": 0.01}, "lowest_empty_state_shares": {"O": 0.44, "Si": 0.0, "Hf": 0.56, "Be": 0.0, "P": 0.0}, "threshold_shift_V": -0.276, "largest_force_left_eV_per_angstrom": 0.103, "dopants": {"Be": {"effective_coordination_number": 3.13, "oxygen_bond_angstrom": 1.575, "share_of_its_oxygens_on_Si": 0.09, "share_of_its_oxygens_on_Hf": 0.64}, "P": {"effective_coordination_number": 3.93, "oxygen_bond_angstrom": 1.538, "share_of_its_oxygens_on_Si": 0.19, "share_of_its_oxygens_on_Hf": 0.62}}, "Si_O_Si_bridges": 46, "oxygens_on_one_Si": 4, "O_O_bonds": 0}, "structure_from_the_learned_potentials": {"cell_angstrom": [10.5, 10.5, 29.0], "elements": "O Si Si O O Si Si O O Si O O O O O O Si Si O O O O O Si O O O O O Si O O Si Si Si O O O O O Si O Si O O Si O Si O O O O O O Si Si Si O Si O Si O O O O O Si Si Si O O O O O O O Hf O O Hf Hf O Hf O Hf O O Hf O O O Hf O O Hf O Hf O O Hf O O O O Hf O O O Hf Hf O O O Hf O Hf O Hf O O O Hf O Hf O Hf O O O Hf O O Hf O O Hf O Hf O O O Hf O O Be O O O O P Be O O P O O O P O O Be P O O O Be", "tags": "0111011010010010000011001111000001011000110100110100011000110100110110001221211212112121121222211112112222122112222121112112211212111221221121221111111111111111111111", "positions_angstrom": [[3.617, 1.126, 7.376], [0.186, 2.789, 10.865], [8.391, 1.362, 11.932], [8.256, 0.797, 10.402], [2.63, 7.328, 5.549], [6.898, 5.672, 11.685], [2.918, 1.666, 11.412], [6.095, 4.151, 5.786], [6.971, 2.187, 16.425], [1.507, 3.139, 6.172], [9.418, 0.23, 6.003], [0.187, 6.574, 10.986], [2.141, 4.634, 5.933], [0.182, 6.115, 5.995], [6.116, 2.758, 10.098], [10.441, 2.784, 5.84], [6.279, 2.517, 5.976], [1.749, 6.162, 6.325], [7.219, 9.412, 6.855], [8.988, 1.961, 7.926], [2.779, 0.151, 11.97], [9.433, 2.613, 11.904], [2.459, 2.173, 5.275], [8.832, 9.543, 6.956], [6.161, 4.309, 12.118], [4.33, 8.736, 10.863], [7.142, 6.337, 13.167], [2.212, 8.035, 12.276], [9.32, 8.074, 6.559], [2.61, 7.685, 8.645], [4.846, 8.746, 6.316], [6.202, 2.205, 7.575], [6.778, 5.261, 6.777], [9.736, 9.359, 13.136], [9.443, 6.507, 6.931], [0.133, 1.512, 9.842], [6.9, 1.801, 12.399], [1.699, 2.822, 7.767], [9.465, 6.393, 8.562], [7.808, 2.2, 5.524], [1.001, 7.949, 11.203], [5.865, 6.591, 10.866], [3.26, 8.761, 6.092], [10.415, 4.196, 10.063], [5.09, 1.649, 5.26], [9.194, 1.832, 6.301], [3.011, 1.531, 9.812], [3.426, 9.15, 12.174], [9.324, 9.931, 8.454], [8.273, 5.55, 10.843], [3.969, 6.852, 8.958], [2.619, 8.9, 7.57], [6.53, 4.688, 8.276], [1.715, 8.326, 9.815], [5.819, 2.788, 11.684], [3.077, 2.262, 8.403], [6.088, 8.315, 7.222], [6.265, 6.781, 6.732], [9.704, 5.674, 10.046], [1.611, 2.635, 11.654], [3.602, 1.123, 5.745], [4.286, 2.358, 11.992], [8.343, 5.433, 6.432], [1.749, 6.509, 7.933], [8.983, 0.264, 12.992], [10.41, 9.045, 11.716], [5.746, 3.326, 8.653], [9.291, 0.909, 9.143], [5.056, 7.624, 9.947], [5.972, 8.356, 8.855], [3.092, 10.142, 5.242], [4.138, 3.494, 8.503], [1.884, 2.907, 20.106], [0.205, 7.966, 21.734], [0.254, 9.717, 23.689], [7.382, 9.597, 20.198], [1.62, 9.715, 22.214], [9.859, 9.314, 19.252], [4.004, 2.516, 15.806], [6.868, 2.709, 22.233], [8.571, 7.931, 19.829], [5.457, 0.964, 21.744], [2.822, 1.279, 19.546], [1.089, 0.892, 18.295], [9.46, 4.46, 23.325], [1.871, 7.262, 15.319], [8.312, 9.713, 23.754], [8.842, 4.538, 19.737], [8.878, 1.266, 17.925], [7.98, 4.458, 21.946], [7.309, 6.153, 20.13], [6.868, 6.21, 22.232], [3.055, 9.714, 23.749], [8.314, 6.213, 23.754], [1.619, 2.714, 22.212], [4.997, 8.958, 19.202], [3.587, 7.82, 19.96], [2.135, 6.186, 20.142], [4.556, 6.052, 19.573], [6.872, 9.711, 22.228], [2.196, 9.714, 20.078], [2.546, 4.502, 15.212], [5.498, 2.709, 23.705], [5.453, 4.458, 21.746], [1.618, 6.216, 22.214], [2.734, 7.966, 21.93], [6.283, 0.727, 18.457], [7.983, 7.961, 21.941], [9.458, 7.962, 23.324], [3.054, 4.617, 19.12], [5.238, 4.282, 17.714], [5.454, 7.954, 21.746], [8.313, 2.708, 23.758], [9.46, 0.962, 23.323], [5.499, 6.207, 23.705], [1.074, 9.388, 18.351], [0.203, 4.464, 21.733], [6.038, 9.175, 17.581], [8.28, 6.655, 15.354], [2.761, 5.732, 17.435], [0.256, 2.715, 23.69], [0.223, 2.365, 17.227], [4.262, 2.662, 19.336], [4.202, 4.463, 23.327], [5.498, 9.711, 23.695], [9.361, 6.29, 17.081], [9.764, 6.412, 19.125], [2.737, 0.963, 21.928], [3.643, 0.707, 17.743], [4.202, 7.962, 23.327], [0.27, 5.239, 16.415], [7.549, 7.772, 18.036], [7.851, 0.944, 19.607], [2.733, 4.467, 21.93], [0.254, 6.213, 23.691], [5.161, 2.284, 17.515], [0.208, 0.969, 21.732], [4.203, 0.962, 23.325], [7.982, 4.993, 17.875], [7.575, 2.852, 20.092], [7.985, 0.961, 21.938], [6.132, 5.931, 18.288], [3.056, 2.714, 23.741], [3.056, 6.216, 23.746], [3.513, 7.057, 17.306], [10.105, 3.534, 18.689], [2.693, 8.125, 18.145], [1.914, 9.69, 16.198], [7.65, 10.245, 16.338], [7.584, 7.37, 14.221], [5.101, 9.008, 14.687], [0.036, 8.252, 16.712], [5.088, 7.244, 17.147], [2.616, 3.164, 15.906], [8.612, 8.233, 13.446], [2.24, 3.286, 17.475], [6.444, 8.204, 14.712], [1.088, 8.516, 15.569], [4.268, 9.123, 13.491], [1.461, 2.226, 15.519], [1.8, 5.61, 16.108], [8.123, 1.181, 16.483], [0.351, 9.158, 14.345], [4.744, 9.659, 16.049], [9.354, 1.671, 15.705], [3.425, 10.251, 16.557]]}, "structure_after_r2SCAN": {"cell_angstrom": [10.5, 10.5, 29.0], "elements": "O Si Si O O Si Si O O Si O O O O O O Si Si O O O O O Si O O O O O Si O O Si Si Si O O O O O Si O Si O O Si O Si O O O O O O Si Si Si O Si O Si O O O O O Si Si Si O O O O O O O Hf O O Hf Hf O Hf O Hf O O Hf O O O Hf O O Hf O Hf O O Hf O O O O Hf O O O Hf Hf O O O Hf O Hf O Hf O O O Hf O Hf O Hf O O O Hf O O Hf O O Hf O Hf O O O Hf O O Be O O O O P Be O O P O O O P O O Be P O O O Be", "tags": "0111011010010010000011001111000001011000110100110100011000110100110110001221211212112121121222211112112222122112222121112112211212111221221121221111111111111111111111", "positions_angstrom": [[3.617, 1.126, 7.376], [0.158, 2.826, 10.856], [8.336, 1.435, 11.896], [8.217, 0.835, 10.378], [2.63, 7.328, 5.549], [6.87, 5.738, 11.705], [2.897, 1.706, 11.41], [6.095, 4.151, 5.786], [6.902, 2.6, 16.212], [1.507, 3.139, 6.172], [9.418, 0.23, 6.003], [0.144, 6.649, 10.985], [2.141, 4.634, 5.933], [0.182, 6.115, 5.995], [6.108, 2.799, 10.11], [10.441, 2.784, 5.84], [6.279, 2.517, 5.976], [1.749, 6.162, 6.325], [7.219, 9.412, 6.855], [8.988, 1.961, 7.926], [2.787, 0.196, 11.989], [9.383, 2.675, 11.866], [2.459, 2.173, 5.275], [8.832, 9.543, 6.956], [6.157, 4.363, 12.133], [4.293, 8.776, 10.825], [7.031, 6.466, 13.173], [2.162, 8.089, 12.239], [9.32, 8.074, 6.559], [2.61, 7.685, 8.645], [4.846, 8.746, 6.316], [6.202, 2.205, 7.575], [6.778, 5.261, 6.777], [9.712, 9.464, 12.988], [9.443, 6.507, 6.931], [0.11, 1.534, 9.849], [6.853, 1.85, 12.394], [1.699, 2.822, 7.767], [9.465, 6.393, 8.562], [7.808, 2.2, 5.524], [0.968, 8.02, 11.154], [5.834, 6.619, 10.859], [3.26, 8.761, 6.092], [10.402, 4.244, 10.072], [5.09, 1.649, 5.26], [9.194, 1.832, 6.301], [3.002, 1.54, 9.814], [3.398, 9.175, 12.15], [9.324, 9.931, 8.454], [8.255, 5.616, 10.878], [3.969, 6.852, 8.958], [2.619, 8.9, 7.57], [6.53, 4.688, 8.276], [1.698, 8.353, 9.774], [5.785, 2.854, 11.69], [3.077, 2.262, 8.403], [6.088, 8.315, 7.222], [6.265, 6.781, 6.732], [9.68, 5.714, 10.064], [1.582, 2.661, 11.643], [3.602, 1.123, 5.745], [4.247, 2.439, 11.981], [8.343, 5.433, 6.432], [1.749, 6.509, 7.933], [8.925, 0.344, 12.951], [10.422, 9.194, 11.578], [5.746, 3.326, 8.653], [9.281, 0.912, 9.144], [5.035, 7.648, 9.942], [5.972, 8.356, 8.855], [3.092, 10.142, 5.242], [4.138, 3.494, 8.503], [1.83, 3.358, 19.918], [0.099, 8.419, 21.536], [0.148, 10.17, 23.49], [7.372, 10.052, 19.997], [1.514, 10.168, 22.015], [9.845, 9.696, 19.013], [3.978, 2.879, 15.598], [6.762, 3.162, 22.034], [8.535, 8.367, 19.65], [5.351, 1.416, 21.545], [2.735, 1.726, 19.321], [1.009, 1.333, 18.059], [9.354, 4.912, 23.126], [1.873, 7.533, 15.204], [8.206, 10.166, 23.556], [8.796, 4.954, 19.623], [8.826, 1.752, 17.727], [7.874, 4.911, 21.747], [7.242, 6.601, 19.951], [6.762, 6.662, 22.034], [2.949, 10.166, 23.55], [8.208, 6.666, 23.556], [1.513, 3.167, 22.013], [5.0, 9.346, 18.997], [3.549, 8.252, 19.776], [2.102, 6.633, 19.951], [4.522, 6.49, 19.378], [6.766, 10.164, 22.029], [2.142, 10.158, 19.874], [2.54, 4.879, 15.054], [5.392, 3.162, 23.506], [5.347, 4.911, 21.547], [1.512, 6.668, 22.015], [2.628, 8.419, 21.731], [6.247, 1.151, 18.263], [7.877, 8.414, 21.742], [9.352, 8.414, 23.125], [3.044, 5.035, 18.954], [5.204, 4.68, 17.551], [5.348, 8.407, 21.547], [8.207, 3.161, 23.559], [9.354, 1.415, 23.124], [5.393, 6.66, 23.506], [1.06, 9.83, 18.14], [0.097, 4.917, 21.534], [6.061, 9.587, 17.398], [8.332, 6.91, 15.238], [2.744, 6.127, 17.28], [0.15, 3.168, 23.491], [0.16, 2.874, 17.031], [4.214, 3.055, 19.149], [4.096, 4.916, 23.128], [5.392, 10.164, 23.497], [9.386, 6.606, 16.973], [9.719, 6.797, 19.012], [2.631, 1.416, 21.729], [3.59, 1.074, 17.546], [4.096, 8.415, 23.128], [0.267, 5.452, 16.35], [7.551, 8.171, 17.843], [7.803, 1.407, 19.409], [2.627, 4.92, 21.732], [0.148, 6.666, 23.492], [5.107, 2.683, 17.322], [0.102, 1.422, 21.534], [4.097, 1.414, 23.126], [7.958, 5.378, 17.736], [7.467, 3.289, 19.918], [7.879, 1.414, 21.739], [6.103, 6.338, 18.102], [2.95, 3.167, 23.542], [2.95, 6.669, 23.547], [3.502, 7.451, 17.122], [10.044, 3.915, 18.609], [2.697, 8.545, 17.946], [1.905, 10.007, 15.969], [7.663, 10.684, 16.157], [7.594, 7.563, 14.098], [5.142, 9.214, 14.597], [0.056, 8.54, 16.591], [5.074, 7.631, 16.933], [2.598, 3.532, 15.726], [8.63, 8.27, 13.182], [2.257, 3.652, 17.309], [6.555, 8.526, 14.582], [1.09, 8.787, 15.435], [4.246, 9.07, 13.454], [1.426, 2.624, 15.341], [1.793, 5.949, 15.978], [8.086, 1.636, 16.284], [0.303, 9.327, 14.206], [4.768, 10.036, 15.861], [9.295, 2.17, 15.502], [3.426, 10.586, 16.375]]}, "run_times": ["melt and quench of 2 cells with the learned potential PET-MAD, 64 runs (166 atoms): 2,256 to 5,092 s each on 4 vCPUs (AMD EPYC, Intel Xeon).", "r²SCAN relaxation, 126 runs (166 atoms): 120 to 810 s each on 16 vCPUs (AMD EPYC, Intel Xeon).", "HSE06 single point, 4 runs (166 atoms): 592 to 668 s each on 16 vCPUs (AMD EPYC, Intel Xeon)."]}